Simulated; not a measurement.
{"formula": "Fr4Br3Cl", "space_group": "Pm-3m", "property": "band gap", "method": {"name": "HSE06, without phonons or spin–orbit coupling, but for the values that name the coupling", "program": "dft"}, "notes": ["The change that spin–orbit coupling makes to the gap is from HSE06 made self-consistent with it.", "The remaining notes are on the crystal's structure and ground state.", "Nearly all the compounds of Fr from which the hull is built are copies of like elements' compounds, so a missing competing phase is likelier than usual."], "structure": {"cell": {"a": 7.303}, "sites": [["Fr", "1a", 0, 0, 0], ["Fr", "3c", 0, 0.5, 0.5], ["Br", "3d", 0.5, 0, 0], ["Cl", "1b", 0.5, 0.5, 0.5]], "relaxed_in": "r²SCAN+rVV10", "starting_structure": "a guess, made by putting other elements into another crystal's structure, with its cell estimated from like compounds, by learned potentials and a fit to DFT's volumes"}, "values": {"band_gap_eV": 5.07, "gap_type": "direct", "valence_top_at": "Γ", "conduction_bottom_at": "Γ", "least_direct_gap_eV": 5.07, "band_gap_with_spin_orbit_eV": 4.78, "least_direct_gap_with_spin_orbit_eV": 4.78}, "ground_state": {"method": "r²SCAN+rVV10", "program": "dft", "energy_above_hull_meV_per_atom": 59, "band_gap_eV": 4.38, "band_gap_with_spin_orbit_eV": 4.12, "magnetic_order": "none"}, "notes_on_the_results": {"on_the_method": {"known_error": "In our tests on ten ionic halides to which it gave 4 to 6 eV, HSE06 was 1.1 to 2.6 eV narrower than the measured band gap."}}, "run_times": {"this_property": ["HSE06 single point with band energies (8 atoms, 3×3×3 k-mesh, bands at 2 k-points): 8 s on 16 vCPUs (AMD EPYC).", "HSE06 single point (8 atoms, 3×3×3 k-mesh): 5 s on 16 vCPUs (AMD EPYC).", "HSE06+SOC single point (8 atoms, 3×3×3 k-mesh): 18 min on 32 vCPUs (Intel Xeon).", "Together these used 9.7 vCPU-hours."]}}